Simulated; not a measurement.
{"material": "amorphous Sn₀.₈Zr₀.₂O₂ on 4H-SiC", "family": "amorphous insulators on GaN and silicon carbide", "design": {"channel": "4H-SiC", "host": "Sn", "guest": "Zr", "share": 0.2, "nitrogen": 0}, "what": "one periodic stack of amorphous Sn₀.₈Zr₀.₂O₂ and 4H-SiC(0001), with two interfaces", "formula": "Sn28Zr7C120H24O82Si120", "method": "Quenched from the melt with the learned potential PET-MAD, and partly relaxed in r²SCAN with the channel's inner planes held. The barriers use this stack's line-up, HSE06 edges for the channel, and dielectric-dependent PBE0 edges for the vibrating glass. The channel is two mirrored halves, whose backs are capped with hydrogen and face each other across a gap.", "check_against_measurements": {"summary": "Barriers for holes were compared with 18 photoemission values from three groups, mostly of simple oxides on GaN. A change of insulator within one group's values was 0.63 eV off, against 1.03 eV for predicting no change, but among the metal oxides alone it was hardly better than predicting no change. Barriers for electrons failed the same check (1.6 eV off, no better than no change), and oxynitrides, the interface's own dipole and the other properties are unchecked.", "properties": {"barrier for holes": {"bar": "missed, with an error in a change of 0.63 eV, where 0.5 was allowed and predicting no change gives 1.03", "least_change_taken_as_resolved": "0.65 eV"}}, "failed": {"barrier for electrons": "an error in a change of 1.63 eV, against a bar of 0.50 and 1.60 for predicting no change"}}, "known_limit": "Against 12 measured cases on GaN and SiC, ten of this method's conduction edges were within about 0.8 eV, as often high as low. MgO's was about 3 eV too low, and that of an oxide of Al and Ti 1.5 eV too high. So a change in the barrier for electrons between insulators was no better than predicting none.", "caveats": ["By our own rule, a cell is partly crystallised if its cations' strongest Bragg peak is over half a perfect crystal's. Glassy ones have 0.15 to 0.4 of it, and some lie between.", "The hybrid's gaps of these glasses can miss those of real films by about 2 eV either way. Silica's is 9.9 eV against a measured 8.9 (Afanas'ev and Stesmans, 2000), and MgO's barriers on GaN are 2.3 eV for holes and 0.1 for electrons, against a measured 1.2 and 2.8 (Supardan and colleagues, 2019)."], "quench_ps": 13.8, "partly_crystallised": false, "strongest_bragg_peak_of_the_cations": 0.191, "barriers_ev": {"electrons": -1.164, "holes": 1.52}, "r2scan_gap_at_one_k_point_ev": 1.714, "largest_force_left_ev_angstrom": 0.659, "structure_from_learned_potential": {"lattice_angstrom": [[9.228, 5.328, 0.0], [-9.228, 5.328, 0.0], [0.0, 0.0, 45.272]], "sites_fractional": [["Si", 0.9989, 0.5013, 0.6062], ["Si", 0.169, 0.8462, 0.6074], ["Si", 0.0003, 0.0061, 0.6058], ["Si", 0.1688, 0.342, 0.6047], ["Si", 0.335, 0.6751, 0.6083], ["Si", 0.3363, 0.1762, 0.6062], ["Si", 0.5012, 0.5075, 0.6048], ["Si", 0.6689, 0.8376, 0.6057], ["Si", 0.5024, 0.0077, 0.6069], ["Si", 0.6686, 0.3397, 0.6054], ["Si", 0.8347, 0.6759, 0.6034], ["Si", 0.8333, 0.1694, 0.6059], ["C", 0.166, 0.6729, 0.5939], ["C", 0.3367, 0.0082, 0.5925], ["C", 0.1691, 0.1737, 0.592], ["C", 0.3345, 0.5082, 0.5915], ["C", 0.5008, 0.8398, 0.5927], ["C", 0.5016, 0.3394, 0.5915], ["C", 0.6667, 0.6711, 0.5904], ["C", 0.8341, 0.0052, 0.5913], ["C", 0.6682, 0.1716, 0.5919], ["C", 0.8357, 0.5061, 0.5915], ["C", 0.0028, 0.8408, 0.591], ["C", 0.9998, 0.3366, 0.5917], ["Si", 0.1665, 0.668, 0.551], ["Si", 0.334, 0.0014, 0.5504], ["Si", 0.1672, 0.1678, 0.5501], ["Si", 0.3336, 0.5019, 0.55], ["Si", 0.4998, 0.8344, 0.5507], ["Si", 0.5, 0.3341, 0.5499], ["Si", 0.6663, 0.6673, 0.5494], ["Si", 0.8333, 0.0008, 0.55], ["Si", 0.6666, 0.1669, 0.5501], ["Si", 0.8339, 0.5009, 0.5498], ["Si", 0.0009, 0.8347, 0.5498], ["Si", 0.9997, 0.3336, 0.5499], ["C", 0.1667, 0.5, 0.5359], ["C", 0.3333, 0.8333, 0.5359], ["C", 0.1667, 1.0, 0.5359], ["C", 0.3333, 0.3333, 0.5359], ["C", 0.5, 0.6667, 0.5359], ["C", 0.5, 0.1667, 0.5359], ["C", 0.6667, 0.5, 0.5359], ["C", 0.8333, 0.8333, 0.5359], ["C", 0.6667, 1.0, 0.5359], ["C", 0.8333, 0.3333, 0.5359], ["C", 0.0, 0.6667, 0.5359], ["C", 0.0, 0.1667, 0.5359], ["Si", 0.1667, 0.5, 0.4941], ["Si", 0.3333, 0.8333, 0.4941], ["Si", 0.1667, 1.0, 0.4941], ["Si", 0.3333, 0.3333, 0.4941], ["Si", 0.5, 0.6667, 0.4941], ["Si", 0.5, 0.1667, 0.4941], ["Si", 0.6667, 0.5, 0.4941], ["Si", 0.8333, 0.8333, 0.4941], ["Si", 0.6667, 1.0, 0.4941], ["Si", 0.8333, 0.3333, 0.4941], ["Si", 0.0, 0.6667, 0.4941], ["Si", 0.0, 0.1667, 0.4941], ["C", 0.1667, 0.6667, 0.4802], ["C", 0.3333, 0.0, 0.4802], ["C", 0.1667, 0.1667, 0.4802], ["C", 0.3333, 0.5, 0.4802], ["C", 0.5, 0.8333, 0.4802], ["C", 0.5, 0.3333, 0.4802], ["C", 0.6667, 0.6667, 0.4802], ["C", 0.8333, 0.0, 0.4802], ["C", 0.6667, 0.1667, 0.4802], ["C", 0.8333, 0.5, 0.4802], ["C", 0.0, 0.8333, 0.4802], ["C", 0.0, 0.3333, 0.4802], ["Si", 0.1667, 0.6667, 0.4385], ["Si", 0.3333, 0.0, 0.4385], ["Si", 0.1667, 0.1667, 0.4385], ["Si", 0.3333, 0.5, 0.4385], ["Si", 0.5, 0.8333, 0.4385], ["Si", 0.5, 0.3333, 0.4385], ["Si", 0.6667, 0.6667, 0.4385], ["Si", 0.8333, 0.0, 0.4385], ["Si", 0.6667, 0.1667, 0.4385], ["Si", 0.8333, 0.5, 0.4385], ["Si", 0.0, 0.8333, 0.4385], ["Si", 0.0, 0.3333, 0.4385], ["C", 1.0, 0.5, 0.4247], ["C", 0.1667, 0.8333, 0.4247], ["C", 0.0, 0.0, 0.4247], ["C", 0.1667, 0.3333, 0.4247], ["C", 0.3333, 0.6667, 0.4247], ["C", 0.3333, 0.1667, 0.4247], ["C", 0.5, 0.5, 0.4247], ["C", 0.6667, 0.8333, 0.4247], ["C", 0.5, 1.0, 0.4247], ["C", 0.6667, 0.3333, 0.4247], ["C", 0.8333, 0.6667, 0.4247], ["C", 0.8333, 0.1667, 0.4247], ["Si", 1.0, 0.5, 0.3829], ["Si", 0.1667, 0.8333, 0.3829], ["Si", 0.0, 0.0, 0.3829], ["Si", 0.1667, 0.3333, 0.3829], ["Si", 0.3333, 0.6667, 0.3829], ["Si", 0.3333, 0.1667, 0.3829], ["Si", 0.5, 0.5, 0.3829], ["Si", 0.6667, 0.8333, 0.3829], ["Si", 0.5, 1.0, 0.3829], ["Si", 0.6667, 0.3333, 0.3829], ["Si", 0.8333, 0.6667, 0.3829], ["Si", 0.8333, 0.1667, 0.3829], ["C", 0.1667, 0.6667, 0.3689], ["C", 0.3333, 0.0, 0.3689], ["C", 0.1667, 0.1667, 0.3689], ["C", 0.3333, 0.5, 0.3689], ["C", 0.5, 0.8333, 0.3689], ["C", 0.5, 0.3333, 0.3689], ["C", 0.6667, 0.6667, 0.3689], ["C", 0.8333, 0.0, 0.3689], ["C", 0.6667, 0.1667, 0.3689], ["C", 0.8333, 0.5, 0.3689], ["C", 0.0, 0.8333, 0.3689], ["C", 0.0, 0.3333, 0.3689], ["H", 0.1667, 0.6667, 0.3453], ["H", 0.3333, 0.0, 0.3453], ["H", 0.1667, 0.1667, 0.3453], ["H", 0.3333, 0.5, 0.3453], ["H", 0.5, 0.8333, 0.3453], ["H", 0.5, 0.3333, 0.3453], ["H", 0.6667, 0.6667, 0.3453], ["H", 0.8333, 0.0, 0.3453], ["H", 0.6667, 0.1667, 0.3453], ["H", 0.8333, 0.5, 0.3453], ["H", 0.0, 0.8333, 0.3453], ["H", 0.0, 0.3333, 0.3453], ["Si", 0.9932, 0.495, 0.0007], ["Si", 0.1614, 0.8284, 0.0001], ["Si", 0.9962, 0.9967, 0.9996], ["Si", 0.1609, 0.3324, 0.9998], ["Si", 0.3332, 0.6658, 0.0002], ["Si", 0.3311, 0.1695, 0.9981], ["Si", 0.4946, 0.4971, 0.0014], ["Si", 0.6666, 0.8328, 0.0009], ["Si", 0.4968, 0.998, 0.998], ["Si", 0.6621, 0.3306, 0.9995], ["Si", 0.8288, 0.6613, 0.0006], ["Si", 0.8283, 0.1635, 0.9993], ["C", 0.1646, 0.6634, 0.0137], ["C", 0.33, 0.9991, 0.0119], ["C", 0.1637, 0.1653, 0.013], ["C", 0.3297, 0.4989, 0.0143], ["C", 0.4986, 0.8338, 0.0136], ["C", 0.4971, 0.3321, 0.0139], ["C", 0.6634, 0.6643, 0.0142], ["C", 0.8317, 0.9994, 0.0139], ["C", 0.6618, 0.1635, 0.0131], ["C", 0.8284, 0.4961, 0.0145], ["C", 0.9966, 0.83, 0.0139], ["C", 0.994, 0.3296, 0.0142], ["Si", 0.1665, 0.666, 0.0555], ["Si", 0.333, 0.0002, 0.0547], ["Si", 0.1663, 0.1664, 0.055], ["Si", 0.3325, 0.4999, 0.0557], ["Si", 0.4998, 0.8339, 0.0554], ["Si", 0.4995, 0.3329, 0.0555], ["Si", 0.6662, 0.6662, 0.0558], ["Si", 0.8334, 0.0004, 0.0555], ["Si", 0.6657, 0.1659, 0.0551], ["Si", 0.8323, 0.499, 0.0558], ["Si", 0.9997, 0.8329, 0.0555], ["Si", 0.9987, 0.3324, 0.0556], ["C", 0.1667, 0.5, 0.0694], ["C", 0.3333, 0.8333, 0.0694], ["C", 0.1667, 1.0, 0.0694], ["C", 0.3333, 0.3333, 0.0694], ["C", 0.5, 0.6667, 0.0694], ["C", 0.5, 0.1667, 0.0694], ["C", 0.6667, 0.5, 0.0694], ["C", 0.8333, 0.8333, 0.0694], ["C", 0.6667, 1.0, 0.0694], ["C", 0.8333, 0.3333, 0.0694], ["C", 0.0, 0.6667, 0.0694], ["C", 0.0, 0.1667, 0.0694], ["Si", 0.1667, 0.5, 0.1112], ["Si", 0.3333, 0.8333, 0.1112], ["Si", 0.1667, 1.0, 0.1112], ["Si", 0.3333, 0.3333, 0.1112], ["Si", 0.5, 0.6667, 0.1112], ["Si", 0.5, 0.1667, 0.1112], ["Si", 0.6667, 0.5, 0.1112], ["Si", 0.8333, 0.8333, 0.1112], ["Si", 0.6667, 1.0, 0.1112], ["Si", 0.8333, 0.3333, 0.1112], ["Si", 0.0, 0.6667, 0.1112], ["Si", 0.0, 0.1667, 0.1112], ["C", 0.1667, 0.6667, 0.1252], ["C", 0.3333, 0.0, 0.1252], ["C", 0.1667, 0.1667, 0.1252], ["C", 0.3333, 0.5, 0.1252], ["C", 0.5, 0.8333, 0.1252], ["C", 0.5, 0.3333, 0.1252], ["C", 0.6667, 0.6667, 0.1252], ["C", 0.8333, 0.0, 0.1252], ["C", 0.6667, 0.1667, 0.1252], ["C", 0.8333, 0.5, 0.1252], ["C", 0.0, 0.8333, 0.1252], ["C", 0.0, 0.3333, 0.1252], ["Si", 0.1667, 0.6667, 0.1669], ["Si", 0.3333, 0.0, 0.1669], ["Si", 0.1667, 0.1667, 0.1669], ["Si", 0.3333, 0.5, 0.1669], ["Si", 0.5, 0.8333, 0.1669], ["Si", 0.5, 0.3333, 0.1669], ["Si", 0.6667, 0.6667, 0.1669], ["Si", 0.8333, 0.0, 0.1669], ["Si", 0.6667, 0.1667, 0.1669], ["Si", 0.8333, 0.5, 0.1669], ["Si", 0.0, 0.8333, 0.1669], ["Si", 0.0, 0.3333, 0.1669], ["C", 1.0, 0.5, 0.1806], ["C", 0.1667, 0.8333, 0.1806], ["C", 0.0, 0.0, 0.1806], ["C", 0.1667, 0.3333, 0.1806], ["C", 0.3333, 0.6667, 0.1806], ["C", 0.3333, 0.1667, 0.1806], ["C", 0.5, 0.5, 0.1806], ["C", 0.6667, 0.8333, 0.1806], ["C", 0.5, 1.0, 0.1806], ["C", 0.6667, 0.3333, 0.1806], ["C", 0.8333, 0.6667, 0.1806], ["C", 0.8333, 0.1667, 0.1806], ["Si", 1.0, 0.5, 0.2225], ["Si", 0.1667, 0.8333, 0.2225], ["Si", 0.0, 0.0, 0.2225], ["Si", 0.1667, 0.3333, 0.2225], ["Si", 0.3333, 0.6667, 0.2225], ["Si", 0.3333, 0.1667, 0.2225], ["Si", 0.5, 0.5, 0.2225], ["Si", 0.6667, 0.8333, 0.2225], ["Si", 0.5, 1.0, 0.2225], ["Si", 0.6667, 0.3333, 0.2225], ["Si", 0.8333, 0.6667, 0.2225], ["Si", 0.8333, 0.1667, 0.2225], ["C", 0.1667, 0.6667, 0.2364], ["C", 0.3333, 0.0, 0.2364], ["C", 0.1667, 0.1667, 0.2364], ["C", 0.3333, 0.5, 0.2364], ["C", 0.5, 0.8333, 0.2364], ["C", 0.5, 0.3333, 0.2364], ["C", 0.6667, 0.6667, 0.2364], ["C", 0.8333, 0.0, 0.2364], ["C", 0.6667, 0.1667, 0.2364], ["C", 0.8333, 0.5, 0.2364], ["C", 0.0, 0.8333, 0.2364], ["C", 0.0, 0.3333, 0.2364], ["H", 0.1667, 0.6667, 0.26], ["H", 0.3333, 0.0, 0.26], ["H", 0.1667, 0.1667, 0.26], ["H", 0.3333, 0.5, 0.26], ["H", 0.5, 0.8333, 0.26], ["H", 0.5, 0.3333, 0.26], ["H", 0.6667, 0.6667, 0.26], ["H", 0.8333, 0.0, 0.26], ["H", 0.6667, 0.1667, 0.26], ["H", 0.8333, 0.5, 0.26], ["H", 0.0, 0.8333, 0.26], ["H", 0.0, 0.3333, 0.26], ["Sn", 0.6755, 0.0688, 0.675], ["O", 0.1065, 0.8447, 0.8046], ["O", 0.6644, 0.0891, 0.7879], ["O", 0.8256, 0.4343, 0.7043], ["Sn", 0.7481, 0.6652, 0.8812], ["O", 0.5683, 0.8645, 0.6869], ["O", 0.3198, 0.6069, 0.7946], ["Sn", 0.597, 0.1437, 0.8244], ["Sn", 0.0233, 0.345, 0.6743], ["O", 0.6385, 0.7108, 0.7271], ["O", 0.3387, 0.1867, 0.9623], ["O", 0.9836, 0.4063, 0.7432], ["O", 0.1723, 0.3577, 0.6411], ["O", 0.1698, 0.0355, 0.6936], ["O", 0.5674, 0.1634, 0.6948], ["O", 0.8713, 0.8179, 0.8531], ["Zr", 0.4612, 0.5853, 0.7543], ["O", 0.1298, 0.6552, 0.7648], ["O", 0.3865, 0.7413, 0.8456], ["O", 0.4958, 0.994, 0.9607], ["O", 0.5837, 0.5419, 0.9135], ["O", 0.0007, 0.0085, 0.641], ["O", 0.5061, 0.025, 0.6436], ["O", 0.2744, 0.0891, 0.7538], ["O", 0.6019, 0.7873, 0.778], ["O", 0.9516, 0.2419, 0.7856], ["Sn", 0.8981, 0.7826, 0.8121], ["O", 0.9797, 0.4901, 0.9648], ["Sn", 0.1727, 0.2673, 0.8762], ["O", 0.5204, 0.5339, 0.7976], ["O", 0.4284, 0.7439, 0.9093], ["O", 0.6925, 0.321, 0.7551], ["O", 0.1547, 0.3457, 0.9647], ["Sn", 0.8222, 0.5183, 0.6642], ["Sn", 0.0144, 0.6006, 0.7238], ["O", 0.1326, 0.5427, 0.6958], ["Sn", 0.6775, 0.1742, 0.934], ["O", 0.0672, 0.5043, 0.8172], ["Sn", 0.9149, 0.9609, 0.9243], ["O", 0.8101, 0.5582, 0.8185], ["O", 0.3328, 0.6823, 0.6439], ["Sn", 0.4051, 0.0877, 0.8877], ["O", 0.6968, 0.009, 0.7373], ["Sn", 0.1875, 0.8827, 0.7629], ["O", 0.8028, 0.6925, 0.7732], ["O", 0.0265, 0.1614, 0.9123], ["O", 0.6542, 0.5191, 0.6863], ["Sn", 0.8718, 0.1091, 0.821], ["O", 0.6691, 0.8264, 0.9648], ["O", 0.6491, 0.3208, 0.9632], ["Sn", 0.7979, 0.8644, 0.7512], ["Sn", 0.6084, 0.357, 0.7162], ["Sn", 0.1225, 0.4535, 0.7772], ["O", 0.9918, 0.9842, 0.9641], ["Sn", 0.6517, 0.4555, 0.7863], ["O", 0.9796, 0.047, 0.741], ["Sn", 0.308, 0.8049, 0.9339], ["O", 0.0829, 0.6857, 0.8537], ["O", 0.978, 0.4755, 0.6429], ["O", 0.8212, 0.1599, 0.963], ["O", 0.2889, 0.3755, 0.8418], ["O", 0.8541, 0.2021, 0.6991], ["Sn", 0.3468, 0.3784, 0.6699], ["O", 0.6758, 0.3474, 0.6412], ["Sn", 0.4698, 0.3406, 0.9339], ["Sn", 0.0122, 0.8763, 0.6711], ["O", 0.9949, 0.6864, 0.6828], ["O", 0.8221, 0.6502, 0.9646], ["Sn", 0.4202, 0.5726, 0.8301], ["O", 0.4199, 0.5647, 0.6937], ["O", 0.563, 0.2496, 0.9112], ["O", 0.3196, 0.8866, 0.6981], ["O", 0.6764, 0.8332, 0.6407], ["O", 0.1787, 0.8834, 0.6428], ["Zr", 0.1797, 0.1774, 0.7307], ["O", 0.5505, 0.292, 0.814], ["O", 0.6703, 0.9956, 0.8406], ["O", 0.3982, 0.2686, 0.7004], ["O", 0.7115, 0.8409, 0.9063], ["O", 0.2052, 0.4337, 0.9007], ["O", 0.2602, 0.9297, 0.9109], ["O", 0.8584, 0.3082, 0.9133], ["O", 0.8359, 0.1737, 0.6427], ["Zr", 0.536, 0.6804, 0.9362], ["O", 0.0064, 0.1328, 0.8521], ["Zr", 0.052, 0.3807, 0.9304], ["O", 0.8427, 0.851, 0.693], ["Sn", 0.3587, 0.0641, 0.6764], ["O", 0.5682, 0.0241, 0.8994], ["O", 0.3519, 0.6768, 0.9634], ["Sn", 0.8088, 0.2152, 0.7507], ["O", 0.4852, 0.4975, 0.9647], ["O", 0.1523, 0.8076, 0.9636], ["O", 0.0296, 0.7925, 0.7342], ["O", 0.158, 0.2883, 0.6935], ["O", 0.4151, 0.0262, 0.8477], ["Sn", 0.5176, 0.9008, 0.7631], ["Sn", 0.9086, 0.4901, 0.8471], ["O", 0.8083, 0.5163, 0.8833], ["Zr", 0.3446, 0.7196, 0.6892], ["O", 0.5765, 0.675, 0.8614], ["Sn", 0.5606, 0.859, 0.8736], ["O", 0.5408, 0.44, 0.7482], ["O", 0.39, 0.7277, 0.7367], ["O", 0.1194, 0.6203, 0.9194], ["O", 0.8786, 0.9517, 0.7967], ["O", 0.8064, 0.2743, 0.8393], ["O", 0.3454, 0.1966, 0.6431], ["O", 0.921, 0.7813, 0.9124], ["O", 0.3633, 0.906, 0.7866], ["Sn", 0.9688, 0.6517, 0.9374], ["O", 0.4993, 0.5152, 0.6408], ["Zr", 0.6448, 0.7121, 0.6795], ["Zr", 0.2151, 0.7275, 0.8204], ["O", 0.3249, 0.2283, 0.8966], ["O", 0.8355, 0.685, 0.6397], ["O", 0.2468, 0.3877, 0.7543]]}, "structure_after_r2scan": {"lattice_angstrom": [[9.228, 5.328, 0.0], [-9.228, 5.328, 0.0], [0.0, 0.0, 45.272]], "sites_fractional": [["Si", 0.9984, 0.4983, 0.6061], ["Si", 0.1685, 0.841, 0.6066], ["Si", 0.0002, 0.0032, 0.6055], ["Si", 0.1682, 0.3382, 0.604], ["Si", 0.3343, 0.6706, 0.6094], ["Si", 0.3351, 0.1718, 0.6052], ["Si", 0.5015, 0.5041, 0.6045], ["Si", 0.6687, 0.8337, 0.6058], ["Si", 0.5017, 0.0031, 0.6062], ["Si", 0.6676, 0.3362, 0.6053], ["Si", 0.8353, 0.6727, 0.6036], ["Si", 0.8328, 0.1664, 0.6055], ["C", 0.1664, 0.6694, 0.5942], ["C", 0.3358, 0.0042, 0.5923], ["C", 0.168, 0.1703, 0.5917], ["C", 0.3348, 0.5054, 0.5919], ["C", 0.5004, 0.8352, 0.5931], ["C", 0.5011, 0.3363, 0.5914], ["C", 0.6676, 0.6683, 0.5908], ["C", 0.8335, 0.0019, 0.5916], ["C", 0.6677, 0.1687, 0.592], ["C", 0.835, 0.5034, 0.5917], ["C", 0.0024, 0.8376, 0.5911], ["C", 0.9993, 0.3339, 0.5917], ["Si", 0.1667, 0.6672, 0.5509], ["Si", 0.3339, 0.0007, 0.5501], ["Si", 0.167, 0.1672, 0.5498], ["Si", 0.3338, 0.5016, 0.5501], ["Si", 0.4997, 0.8333, 0.5507], ["Si", 0.5001, 0.3336, 0.5497], ["Si", 0.6665, 0.6668, 0.5494], ["Si", 0.8331, 0.0002, 0.5499], ["Si", 0.6666, 0.1665, 0.55], ["Si", 0.8339, 0.5006, 0.5498], ["Si", 0.0006, 0.834, 0.5497], ["Si", 0.9996, 0.3331, 0.5497], ["C", 0.1667, 0.5, 0.5359], ["C", 0.3333, 0.8333, 0.5359], ["C", 0.1667, 1.0, 0.5359], ["C", 0.3333, 0.3333, 0.5359], ["C", 0.5, 0.6667, 0.5359], ["C", 0.5, 0.1667, 0.5359], ["C", 0.6667, 0.5, 0.5359], ["C", 0.8333, 0.8333, 0.5359], ["C", 0.6667, 1.0, 0.5359], ["C", 0.8333, 0.3333, 0.5359], ["C", 0.0, 0.6667, 0.5359], ["C", 0.0, 0.1667, 0.5359], ["Si", 0.1667, 0.5, 0.4941], ["Si", 0.3333, 0.8333, 0.4941], ["Si", 0.1667, 1.0, 0.4941], ["Si", 0.3333, 0.3333, 0.4941], ["Si", 0.5, 0.6667, 0.4941], ["Si", 0.5, 0.1667, 0.4941], ["Si", 0.6667, 0.5, 0.4941], ["Si", 0.8333, 0.8333, 0.4941], ["Si", 0.6667, 1.0, 0.4941], ["Si", 0.8333, 0.3333, 0.4941], ["Si", 0.0, 0.6667, 0.4941], ["Si", 0.0, 0.1667, 0.4941], ["C", 0.1667, 0.6667, 0.4802], ["C", 0.3333, 0.0, 0.4802], ["C", 0.1667, 0.1667, 0.4802], ["C", 0.3333, 0.5, 0.4802], ["C", 0.5, 0.8333, 0.4802], ["C", 0.5, 0.3333, 0.4802], ["C", 0.6667, 0.6667, 0.4802], ["C", 0.8333, 0.0, 0.4802], ["C", 0.6667, 0.1667, 0.4802], ["C", 0.8333, 0.5, 0.4802], ["C", 0.0, 0.8333, 0.4802], ["C", 0.0, 0.3333, 0.4802], ["Si", 0.1667, 0.6667, 0.4385], ["Si", 0.3333, 0.0, 0.4385], ["Si", 0.1667, 0.1667, 0.4385], ["Si", 0.3333, 0.5, 0.4385], ["Si", 0.5, 0.8333, 0.4385], ["Si", 0.5, 0.3333, 0.4385], ["Si", 0.6667, 0.6667, 0.4385], ["Si", 0.8333, 0.0, 0.4385], ["Si", 0.6667, 0.1667, 0.4385], ["Si", 0.8333, 0.5, 0.4385], ["Si", 0.0, 0.8333, 0.4385], ["Si", 0.0, 0.3333, 0.4385], ["C", 1.0, 0.5, 0.4247], ["C", 0.1667, 0.8333, 0.4247], ["C", 0.0, 0.0, 0.4247], ["C", 0.1667, 0.3333, 0.4247], ["C", 0.3333, 0.6667, 0.4247], ["C", 0.3333, 0.1667, 0.4247], ["C", 0.5, 0.5, 0.4247], ["C", 0.6667, 0.8333, 0.4247], ["C", 0.5, 1.0, 0.4247], ["C", 0.6667, 0.3333, 0.4247], ["C", 0.8333, 0.6667, 0.4247], ["C", 0.8333, 0.1667, 0.4247], ["Si", 1.0, 0.5, 0.3829], ["Si", 0.1667, 0.8333, 0.3829], ["Si", 0.0, 0.0, 0.3829], ["Si", 0.1667, 0.3333, 0.3829], ["Si", 0.3333, 0.6667, 0.3829], ["Si", 0.3333, 0.1667, 0.3829], ["Si", 0.5, 0.5, 0.3829], ["Si", 0.6667, 0.8333, 0.3829], ["Si", 0.5, 1.0, 0.3829], ["Si", 0.6667, 0.3333, 0.3829], ["Si", 0.8333, 0.6667, 0.3829], ["Si", 0.8333, 0.1667, 0.3829], ["C", 0.1667, 0.6667, 0.3689], ["C", 0.3333, 0.0, 0.3689], ["C", 0.1667, 0.1667, 0.3689], ["C", 0.3333, 0.5, 0.3689], ["C", 0.5, 0.8333, 0.3689], ["C", 0.5, 0.3333, 0.3689], ["C", 0.6667, 0.6667, 0.3689], ["C", 0.8333, 0.0, 0.3689], ["C", 0.6667, 0.1667, 0.3689], ["C", 0.8333, 0.5, 0.3689], ["C", 0.0, 0.8333, 0.3689], ["C", 0.0, 0.3333, 0.3689], ["H", 0.1667, 0.6667, 0.3453], ["H", 0.3333, 0.0, 0.3453], ["H", 0.1667, 0.1667, 0.3453], ["H", 0.3333, 0.5, 0.3453], ["H", 0.5, 0.8333, 0.3453], ["H", 0.5, 0.3333, 0.3453], ["H", 0.6667, 0.6667, 0.3453], ["H", 0.8333, 0.0, 0.3453], ["H", 0.6667, 0.1667, 0.3453], ["H", 0.8333, 0.5, 0.3453], ["H", 0.0, 0.8333, 0.3453], ["H", 0.0, 0.3333, 0.3453], ["Si", 0.9946, 0.4947, 0.9994], ["Si", 0.1625, 0.8273, 0.9988], ["Si", 0.9984, 0.9973, 0.9992], ["Si", 0.1624, 0.3325, 0.9987], ["Si", 0.3349, 0.6656, 0.0002], ["Si", 0.3328, 0.1694, 0.9978], ["Si", 0.4971, 0.4986, 0.0024], ["Si", 0.6683, 0.8329, 0.0005], ["Si", 0.4981, 0.9978, 0.998], ["Si", 0.6657, 0.3314, 0.0002], ["Si", 0.8315, 0.662, 0.9992], ["Si", 0.8307, 0.163, 0.9988], ["C", 0.1655, 0.6629, 0.0131], ["C", 0.3307, 0.9985, 0.0114], ["C", 0.1655, 0.166, 0.0124], ["C", 0.3304, 0.4981, 0.0141], ["C", 0.5004, 0.8338, 0.0134], ["C", 0.4994, 0.3321, 0.0139], ["C", 0.6665, 0.6653, 0.0139], ["C", 0.8334, 0.9991, 0.0135], ["C", 0.6641, 0.1636, 0.0128], ["C", 0.831, 0.4974, 0.014], ["C", 0.9982, 0.8301, 0.013], ["C", 0.996, 0.3297, 0.0134], ["Si", 0.1664, 0.6657, 0.0552], ["Si", 0.3327, 0.9997, 0.0545], ["Si", 0.1665, 0.1665, 0.0548], ["Si", 0.3321, 0.4995, 0.0557], ["Si", 0.5002, 0.8339, 0.0553], ["Si", 0.4998, 0.3328, 0.0556], ["Si", 0.6672, 0.6666, 0.0557], ["Si", 0.8336, 0.0002, 0.0553], ["Si", 0.6662, 0.1659, 0.0551], ["Si", 0.8329, 0.4995, 0.0555], ["Si", 0.9998, 0.8326, 0.0551], ["Si", 0.999, 0.3324, 0.0552], ["C", 0.1667, 0.5, 0.0694], ["C", 0.3333, 0.8333, 0.0694], ["C", 0.1667, 1.0, 0.0694], ["C", 0.3333, 0.3333, 0.0694], ["C", 0.5, 0.6667, 0.0694], ["C", 0.5, 0.1667, 0.0694], ["C", 0.6667, 0.5, 0.0694], ["C", 0.8333, 0.8333, 0.0694], ["C", 0.6667, 1.0, 0.0694], ["C", 0.8333, 0.3333, 0.0694], ["C", 0.0, 0.6667, 0.0694], ["C", 0.0, 0.1667, 0.0694], ["Si", 0.1667, 0.5, 0.1112], ["Si", 0.3333, 0.8333, 0.1112], ["Si", 0.1667, 1.0, 0.1112], ["Si", 0.3333, 0.3333, 0.1112], ["Si", 0.5, 0.6667, 0.1112], ["Si", 0.5, 0.1667, 0.1112], ["Si", 0.6667, 0.5, 0.1112], ["Si", 0.8333, 0.8333, 0.1112], ["Si", 0.6667, 1.0, 0.1112], ["Si", 0.8333, 0.3333, 0.1112], ["Si", 0.0, 0.6667, 0.1112], ["Si", 0.0, 0.1667, 0.1112], ["C", 0.1667, 0.6667, 0.1252], ["C", 0.3333, 0.0, 0.1252], ["C", 0.1667, 0.1667, 0.1252], ["C", 0.3333, 0.5, 0.1252], ["C", 0.5, 0.8333, 0.1252], ["C", 0.5, 0.3333, 0.1252], ["C", 0.6667, 0.6667, 0.1252], ["C", 0.8333, 0.0, 0.1252], ["C", 0.6667, 0.1667, 0.1252], ["C", 0.8333, 0.5, 0.1252], ["C", 0.0, 0.8333, 0.1252], ["C", 0.0, 0.3333, 0.1252], ["Si", 0.1667, 0.6667, 0.1669], ["Si", 0.3333, 0.0, 0.1669], ["Si", 0.1667, 0.1667, 0.1669], ["Si", 0.3333, 0.5, 0.1669], ["Si", 0.5, 0.8333, 0.1669], ["Si", 0.5, 0.3333, 0.1669], ["Si", 0.6667, 0.6667, 0.1669], ["Si", 0.8333, 0.0, 0.1669], ["Si", 0.6667, 0.1667, 0.1669], ["Si", 0.8333, 0.5, 0.1669], ["Si", 0.0, 0.8333, 0.1669], ["Si", 0.0, 0.3333, 0.1669], ["C", 1.0, 0.5, 0.1806], ["C", 0.1667, 0.8333, 0.1806], ["C", 0.0, 0.0, 0.1806], ["C", 0.1667, 0.3333, 0.1806], ["C", 0.3333, 0.6667, 0.1806], ["C", 0.3333, 0.1667, 0.1806], ["C", 0.5, 0.5, 0.1806], ["C", 0.6667, 0.8333, 0.1806], ["C", 0.5, 1.0, 0.1806], ["C", 0.6667, 0.3333, 0.1806], ["C", 0.8333, 0.6667, 0.1806], ["C", 0.8333, 0.1667, 0.1806], ["Si", 1.0, 0.5, 0.2225], ["Si", 0.1667, 0.8333, 0.2225], ["Si", 0.0, 0.0, 0.2225], ["Si", 0.1667, 0.3333, 0.2225], ["Si", 0.3333, 0.6667, 0.2225], ["Si", 0.3333, 0.1667, 0.2225], ["Si", 0.5, 0.5, 0.2225], ["Si", 0.6667, 0.8333, 0.2225], ["Si", 0.5, 1.0, 0.2225], ["Si", 0.6667, 0.3333, 0.2225], ["Si", 0.8333, 0.6667, 0.2225], ["Si", 0.8333, 0.1667, 0.2225], ["C", 0.1667, 0.6667, 0.2364], ["C", 0.3333, 0.0, 0.2364], ["C", 0.1667, 0.1667, 0.2364], ["C", 0.3333, 0.5, 0.2364], ["C", 0.5, 0.8333, 0.2364], ["C", 0.5, 0.3333, 0.2364], ["C", 0.6667, 0.6667, 0.2364], ["C", 0.8333, 0.0, 0.2364], ["C", 0.6667, 0.1667, 0.2364], ["C", 0.8333, 0.5, 0.2364], ["C", 0.0, 0.8333, 0.2364], ["C", 0.0, 0.3333, 0.2364], ["H", 0.1667, 0.6667, 0.26], ["H", 0.3333, 0.0, 0.26], ["H", 0.1667, 0.1667, 0.26], ["H", 0.3333, 0.5, 0.26], ["H", 0.5, 0.8333, 0.26], ["H", 0.5, 0.3333, 0.26], ["H", 0.6667, 0.6667, 0.26], ["H", 0.8333, 0.0, 0.26], ["H", 0.6667, 0.1667, 0.26], ["H", 0.8333, 0.5, 0.26], ["H", 0.0, 0.8333, 0.26], ["H", 0.0, 0.3333, 0.26], ["Sn", 0.6694, 0.0493, 0.6746], ["O", 0.0944, 0.8071, 0.8024], ["O", 0.676, 0.0531, 0.7929], ["O", 0.8215, 0.4114, 0.704], ["Sn", 0.7595, 0.6693, 0.8779], ["O", 0.5643, 0.845, 0.6877], ["O", 0.2952, 0.5898, 0.7928], ["Sn", 0.63, 0.13, 0.8299], ["Sn", 0.0166, 0.3252, 0.6731], ["O", 0.6523, 0.6969, 0.731], ["O", 0.3469, 0.1921, 0.9617], ["O", 0.9826, 0.397, 0.7517], ["O", 0.1709, 0.3495, 0.6407], ["O", 0.1672, 0.0156, 0.6939], ["O", 0.561, 0.1448, 0.6927], ["O", 0.8564, 0.8174, 0.8442], ["Zr", 0.4649, 0.5659, 0.7552], ["O", 0.1614, 0.6864, 0.7495], ["O", 0.3963, 0.7378, 0.8436], ["O", 0.4983, 0.9944, 0.9607], ["O", 0.5855, 0.5325, 0.9137], ["O", 0.0004, 0.0034, 0.641], ["O", 0.5027, 0.013, 0.6431], ["O", 0.2711, 0.0798, 0.7539], ["O", 0.5645, 0.7387, 0.7883], ["O", 0.9447, 0.196, 0.789], ["Sn", 0.8805, 0.721, 0.8082], ["O", 0.9765, 0.485, 0.9635], ["Sn", 0.1599, 0.2571, 0.8687], ["O", 0.5037, 0.4863, 0.7966], ["O", 0.4219, 0.7261, 0.9091], ["O", 0.6737, 0.2688, 0.7527], ["O", 0.1567, 0.3452, 0.9631], ["Sn", 0.8231, 0.5091, 0.6645], ["Sn", 0.9971, 0.5708, 0.7248], ["O", 0.1194, 0.5164, 0.6961], ["Sn", 0.6725, 0.1566, 0.9333], ["O", 0.0418, 0.4993, 0.8149], ["Sn", 0.9136, 0.9582, 0.9245], ["O", 0.7823, 0.541, 0.8348], ["O", 0.3312, 0.6715, 0.6453], ["Sn", 0.3903, 0.0818, 0.8852], ["O", 0.6838, 0.9894, 0.7382], ["Sn", 0.1842, 0.8749, 0.7614], ["O", 0.7983, 0.5822, 0.7745], ["O", 0.0097, 0.1495, 0.9071], ["O", 0.6586, 0.5095, 0.6875], ["Sn", 0.8594, 0.0176, 0.8177], ["O", 0.6724, 0.8269, 0.964], ["O", 0.6571, 0.3227, 0.9631], ["Sn", 0.8465, 0.8651, 0.7389], ["Sn", 0.6032, 0.3307, 0.715], ["Sn", 0.1155, 0.3982, 0.7869], ["O", 0.998, 0.9923, 0.9634], ["Sn", 0.6256, 0.3947, 0.7843], ["O", 0.9841, 0.0786, 0.738], ["Sn", 0.3031, 0.7936, 0.9338], ["O", 0.0925, 0.6771, 0.8559], ["O", 0.9761, 0.4708, 0.643], ["O", 0.8233, 0.1563, 0.9622], ["O", 0.2493, 0.3919, 0.8331], ["O", 0.8495, 0.1825, 0.6991], ["Sn", 0.3438, 0.3632, 0.6681], ["O", 0.6738, 0.3426, 0.6412], ["Sn", 0.5086, 0.3512, 0.939], ["Sn", 0.0103, 0.8663, 0.6695], ["O", 0.9843, 0.6777, 0.6872], ["O", 0.8252, 0.6509, 0.9628], ["Sn", 0.434, 0.5802, 0.8254], ["O", 0.4214, 0.5483, 0.6936], ["O", 0.5461, 0.2295, 0.9114], ["O", 0.318, 0.8708, 0.6967], ["O", 0.677, 0.8255, 0.6412], ["O", 0.1753, 0.8714, 0.6427], ["Zr", 0.1951, 0.1845, 0.7303], ["O", 0.5506, 0.2461, 0.8138], ["O", 0.6979, 0.9839, 0.8458], ["O", 0.3955, 0.2538, 0.6983], ["O", 0.7107, 0.8251, 0.9048], ["O", 0.1709, 0.4139, 0.8933], ["O", 0.2629, 0.9159, 0.9084], ["O", 0.8504, 0.3063, 0.9137], ["O", 0.8346, 0.1674, 0.6429], ["Zr", 0.5398, 0.6746, 0.9364], ["O", 0.0335, 0.1077, 0.8411], ["Zr", 0.0461, 0.369, 0.9288], ["O", 0.8408, 0.848, 0.6926], ["Sn", 0.3526, 0.045, 0.6743], ["O", 0.5772, 0.0103, 0.9006], ["O", 0.3561, 0.6752, 0.9633], ["Sn", 0.8202, 0.1902, 0.7509], ["O", 0.4927, 0.5004, 0.9656], ["O", 0.1526, 0.8037, 0.9623], ["O", 0.989, 0.7954, 0.7411], ["O", 0.1582, 0.2754, 0.6923], ["O", 0.4394, 0.0082, 0.85], ["Sn", 0.521, 0.8769, 0.7674], ["Sn", 0.9156, 0.483, 0.8549], ["O", 0.8364, 0.5374, 0.8933], ["Zr", 0.3352, 0.6988, 0.6923], ["O", 0.5725, 0.6557, 0.8607], ["Sn", 0.5564, 0.8432, 0.8751], ["O", 0.5219, 0.4001, 0.7467], ["O", 0.4104, 0.7132, 0.7373], ["O", 0.1206, 0.6114, 0.9187], ["O", 0.8639, 0.8844, 0.7864], ["O", 0.8124, 0.2739, 0.8492], ["O", 0.3405, 0.1858, 0.6423], ["O", 0.9362, 0.7957, 0.9093], ["O", 0.3572, 0.8868, 0.7861], ["Sn", 0.9586, 0.6378, 0.9331], ["O", 0.5026, 0.5095, 0.6411], ["Zr", 0.6353, 0.6943, 0.6784], ["Zr", 0.2148, 0.7123, 0.8207], ["O", 0.3088, 0.2111, 0.883], ["O", 0.8408, 0.6812, 0.6407], ["O", 0.2444, 0.3675, 0.756]]}, "definitions": "The barrier for holes is the channel's valence edge less the insulator's, and that for electrons is the insulator's conduction edge less the channel's. By our own rule, the glass's valence edge passes over one filled level for every 20 anions, which in oxides usually puts it 0.2 to 0.7 eV under the highest, and with nitrogen can put it further. Its conduction edge passes over up to as many empty levels that are spread over fewer than ten atoms.", "run_times": ["r²SCAN and HSE06 on the channel's crystal (8 atoms): 8 s on 16 vCPUs (Intel Xeon).", "melt, quench and vibrations of the glass with PET-MAD, 6 runs (105 atoms): 1,659 to 2,196 s each on 4 vCPUs (AMD EPYC).", "r²SCAN relaxation of the glass in the DFT code, 6 runs (105 atoms): 96 to 334 s each on 16 vCPUs (AMD EPYC, Intel Xeon).", "levels of the glass in the DFT code, once with HSE06 and twice with dielectric-dependent PBE0, 6 runs (105 atoms): 301 to 720 s each on 16 vCPUs (AMD EPYC, Intel Xeon).", "melt and quench of the insulator on the channel with PET-MAD, 10 runs (285 atoms): 817 to 1,565 s each on 16 vCPUs (AMD EPYC, Intel Xeon).", "r²SCAN relaxation of the stack in the DFT code, 10 runs (381 atoms): 225 to 1,182 s each on 16 vCPUs (Intel Xeon)."]}